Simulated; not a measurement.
{"formula": "Pd2Au", "space_group": "Immm", "property": "magnetic ground state among collinear orders", "method": {"name": "r²SCAN", "program": "dft", "known_error": "On metals with no moment on V to Ni or in an f shell in our tests, it told rightly whether a magnet has a net moment or is an antiferromagnet in 4 of 7, gave moments to 7 of 18 that have no magnetic order, and made weak magnets' moments several times too large. Its competing phases and elements may have used one too. Put on one zero, their energies agreed within 0.13 meV per atom in nine of ten, but about one magnetic run in fifty ended in another state."}, "notes": ["The moments are spins alone, and a site's is that within a sphere whose radius is about 0.4 of its atom's shortest bond.", "The values with spin–orbit coupling rest on a further run, with no atom moved and the spins started along c. All the others leave it out."], "caution": "Some of these results are doubtful; see the notes after them.", "structure": {"cell": {"a": 2.822, "b": 3.961, "c": 8.465}, "sites": [["Pd", "4i", 0, 0, 0.3321], ["Au", "2a", 0, 0, 0]], "relaxed_in": "r²SCAN", "starting_structure": "a calculated one from the Alexandria database"}, "values": {"magnetic_order": "ferromagnetic", "kind_of_order_is_decided_in_this_method": false, "net_moment_μB_per_formula_unit": 0.44, "magnetisation_T": 0.11, "site_moments_μB": {"Pd": 0.21, "Au": 0.04}, "spin_polarisation_at_fermi_level_percent": -55, "with_spin_orbit": {"sizes_of_spin_moments_μB": {"Pd": 0.11}, "net_spin_moment_μB_per_formula_unit": 0.23}, "without_it_on_the_same_k_points": {"sizes_of_spin_moments_μB": {"Pd": 0.21}, "net_spin_moment_μB_per_formula_unit": 0.44}, "list_of_orders": [{"order": "parallel spins (0.1 μB on Pd)", "energy_meV_per_magnetic_atom": 0}, {"order": "no moments", "energy_meV_per_magnetic_atom": 1.2}]}, "ground_state": {"method": "r²SCAN", "program": "dft", "energy_above_hull_meV_per_atom": 13}, "notes_on_the_results": {"notes": ["By their coarse meshes of k-points, the list's energies can be several meV off.", "The polarisation is averaged over about 0.1 eV, and is negative since it favours the minority spin.", "The magnetic order is undecided, since the lowest states are too close to rank with confidence. One of them has no moments, and the values are for another. DFT often gives a metal weak moments that the real one lacks, so this one's may not be real.", "This is the lowest state found from 11 collinear starts. The list's distances and energies, per Pd, are from rougher runs with fewer k-points, on the structure relaxed from parallel spins. With the two compared states relaxed and with the full k-points, the best other state lies 2.8 meV per Pd higher."]}}